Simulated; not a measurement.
{"formula": "BaMnP", "space_group": "P4/nmm", "property": "band gap", "method": {"name": "HSE06, without phonons or spin–orbit coupling", "program": "dft", "known_error": "In our tests HSE06 closed several narrow gaps, of up to 0.3 eV, and an optical one of 0.75 eV. A zero can also be false where the real crystal has a lower symmetry."}, "notes": ["The run keeps the crystal's symmetry, so it could miss a gap that needs orbitals or charges to order.", "The remaining notes are on the crystal's structure and ground state.", "r²SCAN+rVV10 can give a metal moments that are too large, or that the real one lacks, and can choose the wrong order.", "r²SCAN's large moments on Mn made several metals' volumes over 5% too large in our tests."], "structure": {"origin_choice": 2, "cell": {"a": 4.055, "c": 10.001}, "sites": [["Ba", "2c", 0.25, 0.25, 0.299], ["Mn", "2a", 0.75, 0.25, 0], ["P", "2c", 0.25, 0.25, 0.8627]], "relaxed_in": "r²SCAN+rVV10", "starting_structure": "a calculated one from the Alexandria database"}, "values": {"band_gap_eV": 0.0}, "ground_state": {"method": "r²SCAN+rVV10", "program": "dft", "energy_above_hull_meV_per_atom": 41, "band_gap_eV": 0.0, "magnetic_order": "antiferromagnetic"}, "run_times": {"this_property": ["HSE06 single point with band energies (6 atoms, 147 k-points, bands at 8 k-points, spin-polarised): 47 s on 16 vCPUs (AMD EPYC).", "HSE06 single point (6 atoms, 147 k-points, spin-polarised): 37 s on 16 vCPUs (AMD EPYC).", "Together these used 22 vCPU-minutes."]}}